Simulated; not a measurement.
{"formula": "TiH2", "space_group": "Fm-3m", "property": "relaxed structure and ground state", "method": {"name": "PBE", "program": "VASP 6.6.1", "in_general": "The crystal is relaxed with density functional theory in VASP, a plane-wave PAW code, using PBE, a GGA functional, with spin. DFT starts from a learned potential's guess (PET-MAD or PET-OMat) where that lies near the starting structure, and from the starting structure too where the guess goes far. A few collinear magnetic orders are tried wherever a moment survives, and the relaxation keeps the starting symmetry unless such an order lowers it. All this is at 0 K, for perfectly ordered crystals, without zero-point energy, spin–orbit coupling, a Hubbard U or long-range dispersion forces. VASP gives the energies, forces and stresses, and our own optimiser moves the atoms and the cell, with the stress corrected for the finite cutoff."}, "values": {"volume_Å3_per_atom": 7.2, "density_g_per_cm3": 3.83, "formation_energy_eV_per_atom": -0.492, "band_gap_eV": 0.0, "magnetic_order": "none"}, "structure": {"cell": {"a": 4.421}, "sites": [["Ti", "4a", 0, 0, 0], ["H", "8c", 0.25, 0.25, 0.25]], "relaxed_in": "PBE", "starting_structure": "a calculated one from the Materials Project", "before_relaxation": {"space_group": "Fm-3m", "cell": {"a": 4.409}, "sites": [["Ti", "4a", 0, 0, 0], ["H", "8c", 0.25, 0.25, 0.25]]}}, "measured": ["Measured at an unlisted temperature, in space group I4/mmm: a = 3.193 Å and c = 4.267 Å (Yakel, Acta Crystallographica 11, 46, 1958; COD 2310984). That crystal had deuterium in place of hydrogen. The relaxed volume is 0.7% smaller. The relaxed crystal is more symmetric than the measured one: its cell's shape differs by strains of up to 3.8%."], "notes_on_the_results": {"notes": ["Relaxed TiH₂: space group Fm-3m, 3 atoms in the primitive cell, 7.20 Å³ per atom, 3.83 g/cm³", "Neighbours: Ti has 8 H at 1.91 Å and 12 Ti at 3.13 Å [TiH₈ cube]. H has 4 Ti at 1.91 Å.", "Formation energy: −0.492 eV per atom, from hcp Ti (space group P6_3/mmc) and H₂ molecules.", "Magnetism: no moments. Weak ones appear on a coarse mesh of k-points, but not on the finest.", "Band gap (PBE): none, so it is a metal. The density of states at the Fermi level, averaged over about 0.1 eV, is 0.70 per eV per atom."]}, "run_times": {"this_calculation": ["The learned potential PET-MAD, first guess at the structure, which DFT may not use (3 atoms): 11 s on 4 vCPUs (AMD EPYC).", "VASP, PBE single point, 3 runs (3 atoms, light settings): from 8 s (10×10×10 k-mesh) to 10 s (6×6×6 k-mesh, spin-polarised) on 16 vCPUs (AMD EPYC), summing to 27 s.", "The learned potential PET-OMat, finite-difference Hessian to precondition DFT's relaxation, 4 runs (3 atoms): 7 to 10 s each on 4 vCPUs (AMD EPYC), summing to 35 s.", "VASP, PBE relaxation, 4 runs (3 atoms): from 10 s (17×17×17 k-mesh, 1 step) to 32 s (17×17×17 k-mesh, spin-polarised, 1 step) on 16 vCPUs (AMD EPYC), summing to 88 s.", "VASP, PBE single point with band energies (3 atoms, 2,000 k-points, bands at 177 k-points): 16 s on 16 vCPUs (AMD EPYC).", "Together these used 38 vCPU-minutes."]}}